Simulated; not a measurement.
{"formula": "RuPdZnGa", "space_group": "Pmmm", "property": "plasma frequency and Fermi velocity", "method": {"name": "r²SCAN", "program": "The DFT code and BoltzTraP2 26.3.1", "known_error": "In our tests on 28 metals, its plasma frequencies missed the measured ones by 13% in the median and were mostly too high, most of all in the magnets Fe and FeSn, at 1.7 and 2.6 times the measured."}, "notes": ["BoltzTraP2 interpolated the bands from 576 irreducible k-points. The sums over the Fermi surface are at 300 K, without spin–orbit coupling. The plasma frequency is Drude's, unscreened. All electrons are taken to have one mean free path λ, which isn't calculated. Correlations that make electrons heavier are left out."], "values": {"plasma_frequency_eV": 5.12, "rms_fermi_velocity_1e5_m_per_s": 6.39, "resistivity_times_mean_free_path_1e-16_ohm_m2": 13.0, "lowest_plasma_frequency_eV": 4.07, "highest_plasma_frequency_eV": 5.91, "resistivity_times_mean_free_path_along_best_axis_1e-16_ohm_m2": 10.6, "resistivity_times_mean_free_path_along_worst_axis_1e-16_ohm_m2": 18.9}, "structure": {"cell": {"a": 3.113, "b": 4.138, "c": 4.252}, "sites": [["Ru", "1a", 0, 0, 0], ["Pd", "1g", 0, 0.5, 0.5], ["Zn", "1d", 0.5, 0, 0.5], ["Ga", "1f", 0.5, 0.5, 0]], "relaxed_in": "r²SCAN", "starting_structure": "a calculated one from the Alexandria database"}, "ground_state": {"method": "r²SCAN", "program": "dft", "energy_above_hull_meV_per_atom": 19, "magnetic_order": "none"}, "notes_on_the_results": {"notes": ["The plasma frequency is 5.91 eV along b, 5.20 along c and 4.07 along a, with a root mean square of 5.12. On their own k-mesh, these sums have 0.34 states per eV and atom at the Fermi level.", "The resistivity times λ is 10.6 × 10⁻¹⁶ Ω m² along b, 11.8 along c and 18.9 along a, with a harmonic mean of 13.0."]}, "run_times": {"this_property": ["r²SCAN single point with band energies, 3 runs (4 atoms, 784 k-points): from 13 s (bands at 230 k-points) to 16 s (bands at 320 k-points) on 4 vCPUs, summing to 43 s.", "BoltzTraP2, band interpolation and Boltzmann transport, 2 runs (4 atoms, 4 bands): 9 s (230 irreducible k-points) and 10 s (576 irreducible k-points) on 4 vCPUs (AMD EPYC).", "Together these used 4.1 vCPU-minutes."]}}